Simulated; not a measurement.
{"material": "amorphous Si₀.₇Sr₀.₃O₁.₇ on InAs", "family": "amorphous insulators on silicon, germanium and other cubic channels", "design": {"channel": "InAs", "host": "Si", "guest": "Sr", "share": 0.3, "nitrogen": 0}, "what": "one periodic stack of amorphous Si₀.₇Sr₀.₃O₁.₇ and InAs(001), with two interfaces", "formula": "In48Sr18As40O114Si42", "method": "A stack is periodic, with two abrupt interfaces on InAs(001), and has no native oxide, interlayer, hydrogen or fixed charge. Both of the channel's faces end in In. The insulator has just enough extra anions to take the electrons of the faces' cut bonds. The insulator was melted and quenched between the faces by the learned potential PET-MAD, with every mass set to 25 u, under restraints that keep the channel whole, its back bonds free of anions, the anions apart and the film unpolarised. Then r²SCAN relaxed it for up to about eight steps at one k-point, with the channel's inner planes held, and lined up the two sides by the potentials at their atoms. The insulator's edges are medians over 6 cells of the glass alone, which PET-MAD quenched and r²SCAN relaxed. They are from PBE0 with 1/ε∞ of exact exchange, in one snapshot of PET-MAD's zero-point and 300 K vibrations. The channel's edges are HSE06's at r²SCAN's lattice, with the valence edge raised as spin–orbit coupling raises r²SCAN's. The code is our DFT code, but for the channel's lattice and spin–orbit shift and the glass's ε∞, which are VASP's.", "check_against_measurements": {"summary": "This method failed its check, against internal photoemission from one group on 12 channels and photoemission from seven groups on silicon. Between channels, a change in the insulator's conduction edge over the channel's valence edge was 0.68 eV off (root mean square), where 0.5 was allowed and predicting no change gives 0.70. A change of insulator was 0.69 eV off for electrons, against 0.64, and 0.87 for holes, against 0.92. Without silica, both were about twice as far off as predicting no change. Against internal photoemission, the conduction edges of insulators other than silica lay 0.5 eV too low on silicon, on average, and 0.5 eV too high on germanium. Barriers for holes were 0.7 eV too high on average, and Al₂O₃'s and HfO₂'s on silicon 0.9 to 2.3 eV too high. Nine of the alloy channels weren't compared, SiGe among them. The channel's gap, which the barrier for electrons subtracts, is unchecked, as are the density, the permittivity and the bonds.", "properties": {}}, "caveats": ["The potential feels no long-range field, and it sets where the ions near the interface end up, and so the interface's dipole. Melting eight pairs again in r²SCAN moved their mean barriers by up to 0.7 eV, and the standard errors leave that out.", "A stack has a gap if r²SCAN gives it over 0.3 eV at its one k-point. The others are averaged in, and the mean is unsound if they are the majority.", "By our own rule, a cell is partly crystallised if its cations' strongest Bragg peak is over half a perfect crystal's. Glassy ones have 0.15 to 0.4 of it, and some lie between.", "The hybrid's gaps of these glasses can miss those of real films by about 2 eV either way. Silica's is 9.9 eV against a measured 8.9 (Afanas'ev and Stesmans, 2000)."], "this_stack": {"electron_barrier_ev": 4.542, "hole_barrier_ev": 3.145, "r2scan_gap_at_one_k_point_ev": 1.292}, "mean_of_all_stacks": {"electron_barrier_ev": 4.005, "hole_barrier_ev": 3.683, "percent_with_a_gap": 100.0}, "partly_crystallised": false, "strongest_bragg_peak_of_the_cations": 0.189, "mean_atom_of_the_channel_faces": {"bonds_to_insulator_anions": 2.25, "bonds_to_insulator_cations": 0.188, "bonds_along_the_face": 0.0, "share_with_under_four_bonds": 0.062}, "largest_force_left_ev_angstrom": 0.069, "quench_ps": 13.8, "structure_from_learned_potential": {"lattice_angstrom": [[12.219, 0.0, 0.0], [0.0, 12.219, 0.0], [0.0, 0.0, 35.026]], "sites_fractional": [["In", 0.9645, 0.9849, 0.4243], ["In", 0.232, 0.2602, 0.4281], ["In", 0.9727, 0.505, 0.4426], ["In", 0.2557, 0.7693, 0.4547], ["In", 0.4601, 0.9971, 0.4399], ["In", 0.7737, 0.2863, 0.4349], ["In", 0.5015, 0.5201, 0.4305], ["In", 0.7805, 0.753, 0.4223], ["As", 0.1102, 0.3987, 0.3926], ["As", 0.3708, 0.1332, 0.392], ["As", 0.1302, 0.8702, 0.397], ["As", 0.3616, 0.6426, 0.3962], ["As", 0.6225, 0.3805, 0.3905], ["As", 0.856, 0.1339, 0.3873], ["As", 0.6112, 0.8752, 0.3967], ["As", 0.8884, 0.6157, 0.3842], ["In", 0.0012, 0.2526, 0.3496], ["In", 0.246, 0.9971, 0.35], ["In", 0.0117, 0.7566, 0.3478], ["In", 0.2515, 0.5073, 0.3495], ["In", 0.5032, 0.2515, 0.3479], ["In", 0.7371, 0.9944, 0.3488], ["In", 0.4973, 0.7493, 0.3494], ["In", 0.7472, 0.4972, 0.3459], ["As", 0.125, 0.125, 0.3052], ["As", 0.375, 0.375, 0.3052], ["As", 0.125, 0.625, 0.3052], ["As", 0.375, 0.875, 0.3052], ["As", 0.625, 0.125, 0.3052], ["As", 0.875, 0.375, 0.3052], ["As", 0.625, 0.625, 0.3052], ["As", 0.875, 0.875, 0.3052], ["In", 0.0, 0.0, 0.2616], ["In", 0.25, 0.25, 0.2616], ["In", 0.0, 0.5, 0.2616], ["In", 0.25, 0.75, 0.2616], ["In", 0.5, 0.0, 0.2616], ["In", 0.75, 0.25, 0.2616], ["In", 0.5, 0.5, 0.2616], ["In", 0.75, 0.75, 0.2616], ["As", 0.125, 0.375, 0.218], ["As", 0.375, 0.125, 0.218], ["As", 0.125, 0.875, 0.218], ["As", 0.375, 0.625, 0.218], ["As", 0.625, 0.375, 0.218], ["As", 0.875, 0.125, 0.218], ["As", 0.625, 0.875, 0.218], ["As", 0.875, 0.625, 0.218], ["In", 0.0, 0.25, 0.1744], ["In", 0.25, 0.0, 0.1744], ["In", 0.0, 0.75, 0.1744], ["In", 0.25, 0.5, 0.1744], ["In", 0.5, 0.25, 0.1744], ["In", 0.75, 0.0, 0.1744], ["In", 0.5, 0.75, 0.1744], ["In", 0.75, 0.5, 0.1744], ["As", 0.125, 0.125, 0.1308], ["As", 0.375, 0.375, 0.1308], ["As", 0.125, 0.625, 0.1308], ["As", 0.375, 0.875, 0.1308], ["As", 0.625, 0.125, 0.1308], ["As", 0.875, 0.375, 0.1308], ["As", 0.625, 0.625, 0.1308], ["As", 0.875, 0.875, 0.1308], ["In", 0.996, 0.0004, 0.0872], ["In", 0.2509, 0.2525, 0.0876], ["In", 0.0007, 0.5031, 0.0877], ["In", 0.2439, 0.7571, 0.0885], ["In", 0.5033, 0.9982, 0.0879], ["In", 0.7531, 0.2443, 0.0881], ["In", 0.5048, 0.4953, 0.089], ["In", 0.7552, 0.7501, 0.0858], ["As", 0.1388, 0.3927, 0.0443], ["As", 0.3796, 0.1255, 0.0455], ["As", 0.1381, 0.897, 0.0459], ["As", 0.3764, 0.6259, 0.0517], ["As", 0.6413, 0.3822, 0.046], ["As", 0.8601, 0.1117, 0.0426], ["As", 0.6324, 0.8827, 0.0423], ["As", 0.8954, 0.6384, 0.0411], ["In", 0.0035, 0.2522, 0.0171], ["In", 0.259, 0.029, 0.9939], ["In", 0.0413, 0.7628, 0.9996], ["In", 0.255, 0.5374, 0.9998], ["In", 0.4944, 0.2714, 0.0097], ["In", 0.737, 0.988, 0.9866], ["In", 0.4996, 0.7482, 0.0093], ["In", 0.7846, 0.4934, 0.0038], ["O", 0.4279, 0.1488, 0.8823], ["O", 0.8153, 0.7031, 0.6996], ["Si", 0.4005, 0.2874, 0.6439], ["O", 0.9602, 0.0616, 0.4788], ["Si", 0.4805, 0.7505, 0.5614], ["O", 0.9506, 0.9898, 0.9642], ["O", 0.3782, 0.8317, 0.9823], ["Si", 0.4146, 0.186, 0.5605], ["Si", 0.6221, 0.4603, 0.7351], ["Si", 0.7553, 0.7838, 0.6674], ["O", 0.4094, 0.2655, 0.5969], ["O", 0.0281, 0.9658, 0.6895], ["O", 0.7474, 0.9055, 0.6852], ["Sr", 0.2444, 0.5247, 0.6153], ["O", 0.8071, 0.4577, 0.46], ["O", 0.8667, 0.0672, 0.5775], ["Si", 0.7481, 0.0326, 0.5603], ["Sr", 0.1491, 0.9391, 0.7427], ["O", 0.1995, 0.314, 0.741], ["Si", 0.3563, 0.8355, 0.6962], ["O", 0.7597, 0.921, 0.5377], ["Sr", 0.3209, 0.4789, 0.7429], ["O", 0.9289, 0.5699, 0.7421], ["O", 0.9709, 0.179, 0.6873], ["O", 0.3011, 0.3629, 0.6551], ["O", 0.5144, 0.2231, 0.532], ["Si", 0.874, 0.2994, 0.801], ["Si", 0.4032, 0.7586, 0.8834], ["O", 0.3008, 0.1197, 0.7345], ["Sr", 0.8516, 0.0385, 0.7285], ["Sr", 0.5267, 0.7101, 0.7706], ["O", 0.7444, 0.2656, 0.9518], ["O", 0.1223, 0.9055, 0.8643], ["Sr", 0.8445, 0.5902, 0.5831], ["Si", 0.8679, 0.7735, 0.7994], ["O", 0.6639, 0.2592, 0.4791], ["O", 0.297, 0.1825, 0.5382], ["Si", 0.0516, 0.1323, 0.8006], ["O", 0.5068, 0.6974, 0.6023], ["O", 0.9783, 0.7135, 0.5477], ["Sr", 0.9441, 0.8933, 0.5151], ["O", 0.5289, 0.2246, 0.9483], ["O", 0.7262, 0.5008, 0.9496], ["O", 0.3128, 0.9626, 0.6845], ["Sr", 0.4677, 0.3142, 0.8417], ["O", 0.6279, 0.7343, 0.6648], ["O", 0.0221, 0.0872, 0.8434], ["O", 0.8416, 0.6404, 0.8058], ["Si", 0.2713, 0.7962, 0.958], ["O", 0.5799, 0.4827, 0.8473], ["O", 0.6497, 0.2324, 0.8857], ["O", 0.6575, 0.4752, 0.6128], ["O", 0.6476, 0.0316, 0.5908], ["Si", 0.0981, 0.8021, 0.8354], ["O", 0.5189, 0.3426, 0.6531], ["O", 0.0866, 0.4006, 0.6192], ["O", 0.1041, 0.2003, 0.5062], ["Si", 0.7096, 0.1793, 0.847], ["Si", 0.6528, 0.1925, 0.9306], ["O", 0.1834, 0.1495, 0.7948], ["Si", 0.3041, 0.6298, 0.5319], ["O", 0.1745, 0.6215, 0.5441], ["Sr", 0.6778, 0.8784, 0.8691], ["Si", 0.9088, 0.8864, 0.9363], ["O", 0.1637, 0.6878, 0.8442], ["O", 0.4844, 0.8562, 0.8929], ["O", 0.1608, 0.7057, 0.6389], ["O", 0.6424, 0.6224, 0.8997], ["O", 0.7811, 0.872, 0.9452], ["O", 0.4968, 0.9451, 0.6346], ["O", 0.1786, 0.8236, 0.7973], ["O", 0.1949, 0.5576, 0.6942], ["O", 0.9958, 0.2534, 0.7982], ["O", 0.3916, 0.1647, 0.6656], ["Sr", 0.551, 0.4903, 0.552], ["O", 0.9814, 0.7818, 0.9457], ["Sr", 0.1045, 0.3435, 0.6838], ["Si", 0.2098, 0.2723, 0.5187], ["Sr", 0.5691, 0.993, 0.6946], ["O", 0.3205, 0.6386, 0.4864], ["O", 0.1317, 0.7915, 0.5001], ["Si", 0.5253, 0.9777, 0.5931], ["Si", 0.0455, 0.0849, 0.6705], ["O", 0.9297, 0.2771, 0.4685], ["O", 0.0874, 0.0681, 0.9123], ["Si", 0.3928, 0.4328, 0.9447], ["O", 0.334, 0.1219, 0.9484], ["Si", 0.4095, 0.2011, 0.9233], ["O", 0.8646, 0.8692, 0.451], ["Si", 0.1627, 0.6806, 0.6838], ["Si", 0.842, 0.5392, 0.7758], ["O", 0.8013, 0.2502, 0.7662], ["O", 0.4387, 0.6317, 0.8781], ["O", 0.4063, 0.7519, 0.6646], ["Sr", 0.259, 0.9454, 0.5349], ["Si", 0.614, 0.5672, 0.9416], ["Si", 0.5894, 0.4577, 0.6513], ["O", 0.2954, 0.52, 0.9439], ["Sr", 0.8285, 0.3198, 0.528], ["O", 0.0694, 0.0069, 0.557], ["O", 0.732, 0.667, 0.4719], ["O", 0.353, 0.9043, 0.4722], ["O", 0.5137, 0.5289, 0.7427], ["O", 0.0068, 0.0458, 0.7707], ["Si", 0.999, 0.0922, 0.5818], ["O", 0.6696, 0.0667, 0.9406], ["O", 0.5921, 0.5008, 0.478], ["O", 0.4975, 0.5584, 0.6559], ["Si", 0.9274, 0.6928, 0.7228], ["Sr", 0.6342, 0.8377, 0.4975], ["O", 0.7146, 0.1369, 0.5327], ["Si", 0.5622, 0.6065, 0.861], ["O", 0.97, 0.7967, 0.8291], ["O", 0.9539, 0.4269, 0.5611], ["O", 0.9285, 0.7838, 0.757], ["Si", 0.0327, 0.9998, 0.8769], ["O", 0.8785, 0.4331, 0.801], ["Sr", 0.3159, 0.9846, 0.8928], ["Si", 0.02, 0.177, 0.471], ["Si", 0.0522, 0.3553, 0.5784], ["Si", 0.2658, 0.7251, 0.8147], ["Sr", 0.0124, 0.8396, 0.6305], ["Si", 0.6096, 0.1644, 0.5045], ["O", 0.3484, 0.7968, 0.8416], ["O", 0.2675, 0.3226, 0.4816], ["O", 0.0085, 0.2246, 0.5773], ["O", 0.7353, 0.0564, 0.8509], ["O", 0.3892, 0.3866, 0.9887], ["O", 0.8982, 0.3754, 0.9096], ["Sr", 0.7753, 0.4678, 0.8732], ["Si", 0.6671, 0.2239, 0.7645], ["O", 0.6612, 0.4583, 0.6906], ["O", 0.1956, 0.7021, 0.9797], ["O", 0.6074, 0.3343, 0.7499], ["O", 0.5511, 0.6885, 0.5304], ["Si", 0.5135, 0.6892, 0.6481], ["O", 0.2386, 0.7758, 0.7072], ["O", 0.5177, 0.8793, 0.5605], ["O", 0.4312, 0.0592, 0.573], ["O", 0.8263, 0.7642, 0.629], ["O", 0.5642, 0.0542, 0.4843], ["O", 0.3642, 0.5366, 0.5557], ["O", 0.348, 0.7515, 0.5514], ["O", 0.6286, 0.2124, 0.8102], ["O", 0.1118, 0.1262, 0.9869], ["O", 0.8116, 0.2684, 0.8405], ["O", 0.0372, 0.5985, 0.484], ["O", 0.2081, 0.9137, 0.9534], ["Si", 0.7201, 0.5392, 0.4843], ["O", 0.0357, 0.7145, 0.6977], ["O", 0.3613, 0.2808, 0.787], ["O", 0.0937, 0.1594, 0.4329], ["Si", 0.8712, 0.3099, 0.9463], ["O", 0.5144, 0.4794, 0.935], ["O", 0.5946, 0.7036, 0.833], ["Si", 0.0751, 0.677, 0.5188], ["O", 0.95, 0.2001, 0.9508], ["O", 0.3721, 0.3291, 0.9153], ["O", 0.4445, 0.8541, 0.729], ["O", 0.1761, 0.1276, 0.6733], ["Si", 0.0287, 0.0939, 0.953], ["O", 0.9254, 0.9363, 0.8927], ["O", 0.3241, 0.647, 0.7856], ["O", 0.6572, 0.1178, 0.7389], ["O", 0.744, 0.5124, 0.5288], ["O", 0.7672, 0.8493, 0.8051], ["Si", 0.263, 0.2232, 0.7651], ["O", 0.302, 0.7614, 0.9143], ["O", 0.5903, 0.6509, 0.9752], ["O", 0.8985, 0.3699, 0.9876], ["O", 0.029, 0.056, 0.6252], ["O", 0.7218, 0.5188, 0.7591], ["Si", 0.2979, 0.0963, 0.6886], ["O", 0.1658, 0.3548, 0.5516]]}, "structure_after_r2scan": {"lattice_angstrom": [[12.219, 0.0, 0.0], [0.0, 12.219, 0.0], [0.0, 0.0, 35.026]], "sites_fractional": [["In", 0.9601, 0.9788, 0.4251], ["In", 0.232, 0.2499, 0.4306], ["In", 0.9756, 0.4976, 0.4441], ["In", 0.2565, 0.7562, 0.4564], ["In", 0.4574, 0.9831, 0.44], ["In", 0.772, 0.2779, 0.4357], ["In", 0.5064, 0.5124, 0.4301], ["In", 0.7791, 0.7438, 0.4226], ["As", 0.1125, 0.3913, 0.3945], ["As", 0.3713, 0.1264, 0.3931], ["As", 0.1289, 0.8653, 0.3988], ["As", 0.3627, 0.6363, 0.3974], ["As", 0.6245, 0.3741, 0.3901], ["As", 0.8558, 0.1293, 0.3874], ["As", 0.6104, 0.8677, 0.397], ["As", 0.8929, 0.6102, 0.3849], ["In", 0.9999, 0.2503, 0.3501], ["In", 0.2428, 0.9941, 0.3511], ["In", 0.0109, 0.7561, 0.3484], ["In", 0.2496, 0.5041, 0.3503], ["In", 0.4997, 0.2477, 0.3483], ["In", 0.7349, 0.9913, 0.3492], ["In", 0.4947, 0.7457, 0.3495], ["In", 0.7474, 0.4974, 0.3465], ["As", 0.125, 0.125, 0.3052], ["As", 0.375, 0.375, 0.3052], ["As", 0.125, 0.625, 0.3052], ["As", 0.375, 0.875, 0.3052], ["As", 0.625, 0.125, 0.3052], ["As", 0.875, 0.375, 0.3052], ["As", 0.625, 0.625, 0.3052], ["As", 0.875, 0.875, 0.3052], ["In", 0.0, 0.0, 0.2616], ["In", 0.25, 0.25, 0.2616], ["In", 0.0, 0.5, 0.2616], ["In", 0.25, 0.75, 0.2616], ["In", 0.5, 0.0, 0.2616], ["In", 0.75, 0.25, 0.2616], ["In", 0.5, 0.5, 0.2616], ["In", 0.75, 0.75, 0.2616], ["As", 0.125, 0.375, 0.218], ["As", 0.375, 0.125, 0.218], ["As", 0.125, 0.875, 0.218], ["As", 0.375, 0.625, 0.218], ["As", 0.625, 0.375, 0.218], ["As", 0.875, 0.125, 0.218], ["As", 0.625, 0.875, 0.218], ["As", 0.875, 0.625, 0.218], ["In", 0.0, 0.25, 0.1744], ["In", 0.25, 0.0, 0.1744], ["In", 0.0, 0.75, 0.1744], ["In", 0.25, 0.5, 0.1744], ["In", 0.5, 0.25, 0.1744], ["In", 0.75, 0.0, 0.1744], ["In", 0.5, 0.75, 0.1744], ["In", 0.75, 0.5, 0.1744], ["As", 0.125, 0.125, 0.1308], ["As", 0.375, 0.375, 0.1308], ["As", 0.125, 0.625, 0.1308], ["As", 0.375, 0.875, 0.1308], ["As", 0.625, 0.125, 0.1308], ["As", 0.875, 0.375, 0.1308], ["As", 0.625, 0.625, 0.1308], ["As", 0.875, 0.875, 0.1308], ["In", 0.9993, 0.9965, 0.0866], ["In", 0.2548, 0.2484, 0.0868], ["In", 0.0047, 0.4975, 0.0868], ["In", 0.2492, 0.7524, 0.0878], ["In", 0.5068, 0.9931, 0.0873], ["In", 0.7556, 0.2414, 0.0872], ["In", 0.5102, 0.4896, 0.0882], ["In", 0.7593, 0.7441, 0.085], ["As", 0.1389, 0.3826, 0.042], ["As", 0.3811, 0.118, 0.044], ["As", 0.1411, 0.8901, 0.0442], ["As", 0.3773, 0.6158, 0.0507], ["As", 0.6458, 0.3767, 0.0431], ["As", 0.8598, 0.1033, 0.0419], ["As", 0.6314, 0.8711, 0.0414], ["As", 0.8989, 0.6284, 0.0391], ["In", 0.0038, 0.2394, 0.0143], ["In", 0.2542, 0.0252, 0.9922], ["In", 0.05, 0.7488, 0.9986], ["In", 0.2597, 0.5227, 0.9978], ["In", 0.5007, 0.2597, 0.0073], ["In", 0.7439, 0.9716, 0.9866], ["In", 0.5128, 0.7227, 0.0071], ["In", 0.794, 0.4805, 0.9993], ["O", 0.4178, 0.1333, 0.8803], ["O", 0.8119, 0.6528, 0.7002], ["Si", 0.3984, 0.2538, 0.6451], ["O", 0.9601, 0.0486, 0.4803], ["Si", 0.4906, 0.7374, 0.5611], ["O", 0.9405, 0.9655, 0.964], ["O", 0.4072, 0.7639, 0.9658], ["Si", 0.4128, 0.1637, 0.5615], ["Si", 0.6182, 0.414, 0.7327], ["Si", 0.7573, 0.7365, 0.6682], ["O", 0.4007, 0.2437, 0.5976], ["O", 0.0392, 0.9182, 0.6889], ["O", 0.7602, 0.8593, 0.6849], ["Sr", 0.2531, 0.4954, 0.6176], ["O", 0.8098, 0.449, 0.4587], ["O", 0.8711, 0.0844, 0.5734], ["Si", 0.7545, 0.0276, 0.5609], ["Sr", 0.1537, 0.8957, 0.7442], ["O", 0.1864, 0.2617, 0.7387], ["Si", 0.352, 0.7936, 0.6931], ["O", 0.7737, 0.9123, 0.5415], ["Sr", 0.315, 0.419, 0.7355], ["O", 0.9246, 0.52, 0.7426], ["O", 0.9765, 0.1299, 0.6878], ["O", 0.3008, 0.328, 0.6598], ["O", 0.508, 0.2051, 0.5319], ["Si", 0.8726, 0.251, 0.8003], ["Si", 0.3868, 0.729, 0.8763], ["O", 0.2909, 0.0718, 0.7306], ["Sr", 0.8561, 0.9978, 0.7262], ["Sr", 0.4878, 0.6565, 0.7723], ["O", 0.7388, 0.2534, 0.9463], ["O", 0.1112, 0.8583, 0.8629], ["Sr", 0.8588, 0.5547, 0.5841], ["Si", 0.8582, 0.7217, 0.8007], ["O", 0.6553, 0.245, 0.4779], ["O", 0.294, 0.1548, 0.5396], ["Si", 0.0495, 0.0847, 0.7995], ["O", 0.5243, 0.6749, 0.6002], ["O", 0.9853, 0.7004, 0.5525], ["Sr", 0.9501, 0.8768, 0.5146], ["O", 0.5266, 0.2023, 0.946], ["O", 0.7427, 0.4851, 0.9438], ["O", 0.3167, 0.9205, 0.6803], ["Sr", 0.4657, 0.2839, 0.836], ["O", 0.6247, 0.7005, 0.6671], ["O", 0.0231, 0.0455, 0.8432], ["O", 0.8302, 0.5878, 0.8063], ["Si", 0.2828, 0.7674, 0.9522], ["O", 0.5749, 0.4505, 0.852], ["O", 0.6421, 0.1959, 0.8823], ["O", 0.6583, 0.4342, 0.6106], ["O", 0.6572, 0.0225, 0.5928], ["Si", 0.0845, 0.7495, 0.8366], ["O", 0.5174, 0.3081, 0.6537], ["O", 0.0851, 0.3929, 0.6215], ["O", 0.0947, 0.1932, 0.5108], ["Si", 0.702, 0.1371, 0.8448], ["Si", 0.6502, 0.1704, 0.9281], ["O", 0.1817, 0.0984, 0.7927], ["Si", 0.3095, 0.619, 0.5344], ["O", 0.1801, 0.6096, 0.5468], ["Sr", 0.6628, 0.8349, 0.8652], ["Si", 0.9012, 0.8576, 0.9367], ["O", 0.1502, 0.6356, 0.8463], ["O", 0.4619, 0.8349, 0.8806], ["O", 0.1526, 0.6686, 0.6385], ["O", 0.6389, 0.6092, 0.8991], ["O", 0.7757, 0.8426, 0.948], ["O", 0.511, 0.9212, 0.6358], ["O", 0.1556, 0.7615, 0.7958], ["O", 0.196, 0.5196, 0.6921], ["O", 0.9947, 0.2058, 0.7965], ["O", 0.389, 0.1285, 0.6638], ["Sr", 0.556, 0.4818, 0.551], ["O", 0.9825, 0.759, 0.9457], ["Sr", 0.0966, 0.2967, 0.6807], ["Si", 0.2095, 0.2521, 0.5222], ["Sr", 0.5768, 0.9314, 0.6981], ["O", 0.3223, 0.6283, 0.4887], ["O", 0.1331, 0.7766, 0.5019], ["Si", 0.5373, 0.9618, 0.5949], ["Si", 0.0474, 0.036, 0.6688], ["O", 0.9245, 0.2622, 0.47], ["O", 0.0828, 0.0238, 0.9121], ["Si", 0.4007, 0.4205, 0.9435], ["O", 0.3252, 0.1163, 0.9466], ["Si", 0.4059, 0.1892, 0.9211], ["O", 0.8567, 0.8643, 0.4515], ["Si", 0.1566, 0.6409, 0.6832], ["Si", 0.8363, 0.4883, 0.7755], ["O", 0.8007, 0.2061, 0.7645], ["O", 0.4333, 0.6048, 0.8806], ["O", 0.4045, 0.7159, 0.66], ["Sr", 0.2592, 0.9312, 0.536], ["Si", 0.6271, 0.55, 0.9413], ["Si", 0.5892, 0.4215, 0.6489], ["O", 0.3058, 0.5102, 0.9423], ["Sr", 0.8194, 0.2986, 0.5289], ["O", 0.0705, 0.9901, 0.5567], ["O", 0.743, 0.6583, 0.4735], ["O", 0.3485, 0.8947, 0.4726], ["O", 0.5075, 0.4772, 0.7422], ["O", 0.0035, 0.9953, 0.771], ["Si", 0.0036, 0.0713, 0.5841], ["O", 0.6734, 0.0483, 0.9413], ["O", 0.5988, 0.4943, 0.4776], ["O", 0.498, 0.5246, 0.651], ["Si", 0.9235, 0.6438, 0.7241], ["Sr", 0.6479, 0.8311, 0.4992], ["O", 0.7081, 0.1213, 0.5314], ["Si", 0.5545, 0.5765, 0.8625], ["O", 0.9556, 0.7398, 0.8328], ["O", 0.9561, 0.3814, 0.5626], ["O", 0.9218, 0.7311, 0.7592], ["Si", 0.0272, 0.9564, 0.8761], ["O", 0.8763, 0.3845, 0.8011], ["Sr", 0.3113, 0.968, 0.8917], ["Si", 0.0176, 0.1657, 0.4739], ["Si", 0.0611, 0.3289, 0.5828], ["Si", 0.2421, 0.6607, 0.812], ["Sr", 0.0055, 0.7955, 0.6274], ["Si", 0.6031, 0.1495, 0.5037], ["O", 0.339, 0.7332, 0.8318], ["O", 0.2681, 0.3022, 0.4853], ["O", 0.0461, 0.1953, 0.5913], ["O", 0.7183, 0.0127, 0.8491], ["O", 0.3896, 0.3708, 0.987], ["O", 0.9004, 0.3498, 0.9036], ["Sr", 0.7794, 0.4505, 0.8698], ["Si", 0.6671, 0.1788, 0.7616], ["O", 0.6593, 0.4271, 0.6886], ["O", 0.2006, 0.6863, 0.9774], ["O", 0.6068, 0.2839, 0.7431], ["O", 0.5546, 0.6789, 0.5276], ["Si", 0.5162, 0.6563, 0.6457], ["O", 0.235, 0.7362, 0.7052], ["O", 0.5339, 0.8644, 0.5619], ["O", 0.4389, 0.0397, 0.5752], ["O", 0.8234, 0.712, 0.6293], ["O", 0.5606, 0.0375, 0.4843], ["O", 0.37, 0.5246, 0.5575], ["O", 0.3564, 0.7403, 0.5537], ["O", 0.6256, 0.1753, 0.8072], ["O", 0.1012, 0.1096, 0.9827], ["O", 0.8115, 0.2156, 0.8393], ["O", 0.0341, 0.5838, 0.4888], ["O", 0.2394, 0.8941, 0.9548], ["Si", 0.727, 0.5299, 0.4845], ["O", 0.0312, 0.6677, 0.6992], ["O", 0.3575, 0.2323, 0.782], ["O", 0.0962, 0.1495, 0.437], ["Si", 0.869, 0.287, 0.9405], ["O", 0.5257, 0.4634, 0.9383], ["O", 0.5812, 0.6643, 0.8304], ["Si", 0.0792, 0.6634, 0.5223], ["O", 0.9363, 0.1694, 0.9434], ["O", 0.3795, 0.3196, 0.9132], ["O", 0.4357, 0.8048, 0.7277], ["O", 0.1772, 0.0805, 0.6656], ["Si", 0.0177, 0.0683, 0.9499], ["O", 0.9157, 0.9023, 0.8925], ["O", 0.2925, 0.5765, 0.7831], ["O", 0.6596, 0.0683, 0.7382], ["O", 0.7513, 0.4978, 0.5286], ["O", 0.7597, 0.8, 0.8056], ["Si", 0.2562, 0.174, 0.762], ["O", 0.2824, 0.7443, 0.9058], ["O", 0.6212, 0.6235, 0.9791], ["O", 0.9012, 0.347, 0.9817], ["O", 0.0067, 0.0071, 0.6251], ["O", 0.7174, 0.4632, 0.759], ["Si", 0.2964, 0.0529, 0.6843], ["O", 0.1761, 0.3349, 0.5566]]}, "definitions": "The barrier for holes is the channel's valence edge less the insulator's, and that for electrons is the insulator's conduction edge less the channel's. By our own rule, the glass's valence edge passes over one filled level for every 20 anions, which in oxides usually puts it 0.2 to 0.7 eV under the highest, and with nitrogen can put it further. Its conduction edge passes over up to as many empty levels that are spread over fewer than ten atoms.", "run_times": ["r²SCAN and HSE06 on the channel's crystal in our DFT code (8 atoms): 52 s on 16 vCPUs (AMD EPYC).", "melt, quench and vibrations of the glass with PET-MAD, 6 runs (108 atoms): 1,005 to 2,732 s each on 4 vCPUs (AMD EPYC, Intel Xeon).", "r²SCAN relaxation of the glass in our DFT code, 6 runs (108 atoms): 101 to 425 s each on 16 vCPUs (AMD EPYC, Intel Xeon).", "levels of the glass in our DFT code, once with HSE06 and twice with dielectric-dependent PBE0, 6 runs (108 atoms): 180 to 678 s each on 16 vCPUs (AMD EPYC, Intel Xeon).", "melt and quench of the insulator on the channel with PET-MAD, 10 runs (262 atoms): 1,154 to 1,690 s each on 16 vCPUs (AMD EPYC).", "r²SCAN relaxation of the stack in our DFT code, 10 runs (262 atoms): 477 to 724 s each on 16 vCPUs (Intel Xeon)."]}